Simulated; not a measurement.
{"formula": "CaO", "space_group": "Fm-3m", "property": "an insulator's onset of absorption, refractive index and limiting solar efficiency", "method": {"name": "an absorption spectrum, starting from the crystal as relaxed in r²SCAN", "program": "dft", "settings": {"gap": "own", "wavelength": 589, "thickness": 500}, "run_in": "r²SCAN", "by_quantity": ["optical gap: r²SCAN with independent particles and r²SCAN's gap, where absorption reaches 1 per μm; by direct transitions alone, 0.38 eV above the indirect gap", "birefringence: r²SCAN with independent particles and r²SCAN's gap, at 589 nm; in size", "birefringence: r²SCAN with independent particles and r²SCAN's gap, at long wavelengths; in size", "electronic permittivity: r²SCAN with independent particles and r²SCAN's gap", "refractive index: r²SCAN with independent particles and r²SCAN's gap, at 589 nm", "refractive index: r²SCAN with independent particles and r²SCAN's gap, at long wavelengths"], "in_general": "Direct transitions are summed as independent particles, usually on r²SCAN's bands, and all are moved by one shift, to the chosen method's least direct gap. Excitons, local fields, phonons and spin–orbit coupling are left out. Abbe numbers are typically a quarter too high, and absorption near the edge is often only half the measured. The DFT code gives the shifted dielectric function and the gap's transitions, from few k-points, since it interpolates by k·p theory. Our own scripts work out the absorption, indices, Kane energy and a film's limiting efficiency under NREL's ASTM G173 spectrum."}, "values": {"photon_energy_at_which_absorption_reaches_1_per_μm_in_eV": "4.57 (by direct transitions alone, 0.38 eV above the indirect gap)", "height_of_the_onset_of_absorption_above_the_band_gap_in_eV": 0.38, "Kane_energy_of_the_transition_across_the_least_direct_gap_in_eV": 3.08, "spread_of_the_onset_of_absorption_between_polarisations_in_eV": 0, "absorption_coefficient_at_589_nm_in_per_μm": 0, "limiting_solar_efficiency_of_a_film_500_nm_thick_in_%": 0, "refractive_index_at_589_nm": 1.93, "refractive_index_at_589_nm_if_that_lies_below_the_direct_gap": 1.93, "long-wave_refractive_index_by_independent_particles": 1.89, "electronic_permittivity_by_independent_particles": 3.56, "birefringence_at_589_nm": 0, "birefringence_at_589_nm_if_that_lies_below_the_direct_gap": 0, "long-wave_birefringence_by_independent_particles": 0, "Abbe_number": 29.8}, "structure": {"cell": {"a": 4.795}, "sites": [["Ca", "4a", 0, 0, 0], ["O", "4b", 0.5, 0.5, 0.5]], "relaxed_in": "r²SCAN", "starting_structure": "a measured one from the Crystallography Open Database"}, "notes_on_the_results": {"notes": ["Optical spectrum by independent particles, in the DFT code with r²SCAN, without excitons, local fields, phonons or spin–orbit coupling. The least direct gap is the same as in r²SCAN, 4.57 eV. The band gap in r²SCAN is 4.20 eV, and without phonons nothing is absorbed between the two.", "The transition across r²SCAN's least direct gap, at X, is allowed: its Kane energy 2|p|²/m is 3.08 eV, as a mean over polarisations. That is summed over the 2 transitions within about 0.03 eV of the lowest.", "Averaged over polarisations, absorption reaches 1 per μm (10⁴ cm⁻¹) at 4.57 eV, which is 0.38 eV above the band gap of 4.20 eV, and 10 per μm at 4.79 eV. At 589 nm (2.10 eV) there is none.", "Up to 12 eV, the mean ε₂ has peaks of 5.5 at 9.2 eV and 7.0 at 10.3 eV.", "With the ions held, the mean permittivity is 3.56 in the static limit, for a long-wave index of 1.89. At 589 nm the refractive index is 1.93. The index rises by 0.0312 from 656 to 486 nm, for an Abbe number of 29.8.", "So wide a gap takes little sunlight: a film 500 nm thick would have a limiting efficiency of 0.0%."]}, "run_times": {"this_calculation": ["r²SCAN single point with independent-particle optics, 2 runs (2 atoms, 8×8×8 k-mesh): 2 s (1 k-point for the optics, 10 empty bands) and 3 s (12 empty bands) on 4 vCPUs (Intel Xeon)."]}}